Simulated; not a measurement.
{"formula": "C10H7N5O2", "space_group": "Cc", "property": "spin–orbit splittings at the band edges", "method": {"name": "r²SCAN with spin–orbit coupling", "program": "dft", "known_error": "In our tests on 11 semiconductors with no atom heavier than tellurium, r²SCAN's split-off energies were typically 5% under the measured ones (in Carrier and Wei, arXiv:cond-mat/0403409), while its gaps are usually too narrow, and its spin splittings have had only one test against measurement (Sakano et al., arXiv:1205.3005)."}, "notes": ["The bands, and so the gap, were made self-consistent with spin–orbit coupling, with no atom moved.", "Coordinates of k are in the reciprocal axes of the conventional cell."], "caution": "The crystal's structure or ground state is in some doubt; see the notes after the results.", "structure": {"cell": {"a": 3.623, "b": 26.749, "c": 10.02, "beta": 93.35}, "sites": [["C", "4a", 0, 0.0415, 0], ["C", "4a", 0.0489, 0.1286, 0.054], ["C", "4a", 0.0668, 0.2139, 0.6546], ["C", "4a", 0.1233, 0.0788, 0.087], ["C", "4a", 0.2385, 0.3959, 0.3457], ["C", "4a", 0.2608, 0.1676, 0.2748], ["C", "4a", 0.3083, 0.4454, 0.3812], ["C", "4a", 0.359, 0.3587, 0.4332], ["C", "4a", 0.4199, 0.2136, 0.3061], ["C", "4a", 0.4243, 0.2383, 0.1823], ["H", "4a", 0.0576, 0.0028, 0.0231], ["H", "4a", 0.0887, 0.3868, 0.2523], ["H", "4a", -0.0067, 0.1038, 0.3268], ["H", "4a", 0.202, 0.1369, 0.4547], ["H", "4a", 0.2896, 0.0688, 0.1761], ["H", "4a", 0.3049, 0.3198, 0.4101], ["H", "4a", 0.5162, 0.2273, 0.4031], ["O", "4a", 0.236, 0.4716, 0.8249], ["O", "4a", 0.4889, 0.0271, 0.6899], ["N", "4a", 0.1851, 0.175, 0.6303], ["N", "4a", 0.1704, 0.4848, 0.2925], ["N", "4a", 0.185, 0.1675, 0.138], ["N", "4a", 0.1936, 0.1284, 0.3558], ["N", "4a", 0.2803, 0.2113, 0.0799]], "relaxed_in": "r²SCAN+rVV10", "starting_structure": "a measured one from the Crystallography Open Database"}, "values": {"r²SCAN_gap_without_the_coupling_eV": 1.57, "r²SCAN_gap_with_the_coupling_eV": 1.57, "valence_top_at": "near k = (0, 0.78, 0.06)", "conduction_bottom_at": "near k = (0.14, 0.03, 0.17)", "valence_spin_splitting_meV": 0, "valence_spin_splitting_coefficient_α_eV_Å": "under 0.05", "conduction_spin_splitting_meV": 0}, "ground_state": {"method": "r²SCAN+rVV10", "program": "dft", "energy_above_hull_meV_per_atom": 393, "magnetic_order": "none"}, "notes_on_the_results": {"notes": ["Without the coupling, neither edge is a threefold level that lies clear of the other bands, so no split-off energy is given.", "Spins at the valence edge: the band's two branches lie within 1 meV of each other. Near the zone-boundary point k = (0, 1, 0) they have no splitting that is linear in k, or one with a coefficient under 0.05 eV Å.", "Spins at the conduction edge: the band's two branches lie within 1 meV of each other. The edge is a valley away from the k-points at which time reversal makes them meet, so it has no linear coefficient.", "The remaining notes are on the crystal's structure and ground state.", "Its volume ends 7% smaller than in the measured structure from which it began. The calculation leaves out thermal and zero-point expansion.", "In our tests on crystals of molecules, so narrow a gap in r²SCAN+rVV10 was typically 25 to 40% narrower than HSE06's, which may itself be too narrow."]}, "run_times": {"this_property": ["r²SCAN single point, 2 runs (48 atoms): 10 s (45 k-points) and 18 s (80 k-points) on 16 vCPUs (AMD EPYC).", "r²SCAN single point with band energies, 3 runs (48 atoms, 45 k-points): from 9 s (bands at 17 k-points) to 36 s (bands at 55 k-points) on 16 vCPUs, summing to 61 s.", "r²SCAN+SOC single point with band energies (48 atoms, 45 k-points, with a search for the band edges over many further k-points): 90 s on 16 vCPUs (AMD EPYC).", "Together these used 48 vCPU-minutes."]}}